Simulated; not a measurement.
{"material": "amorphous SiO₂/largely crystalline HfO₂ with an oxide layer of 75% Tb and 25% Ca", "family": "dipole layers between amorphous silica and largely crystalline hafnia", "design": {"dopant": "Tb", "codopant": "Ca", "share": 25}, "added_cations_1e14_per_cm2": {"Ca": 1.81, "Tb": 5.44}, "method": "Learned potentials made this structure. NEP89 quenched the two films, and PET-MAD relaxed them, and then, with every mass set to 25 u, melted the middle of the stack at 5000 K, held it at 3200 K for 4.5 ps, cooled it to 1400 K in 9 ps and then to 100 K, and relaxed it. r²SCAN in our DFT code at 500 eV (PAW, Γ point, dipole correction) then relaxed it for up to 12 steps, towards 0.12 eV/Å. Atoms tagged 0 stayed where the potentials put them, and those tagged 2 moved as one body. The undoped stacks' and crystalline oxides' values were calculated beforehand in our DFT code, with the same PAW files. A threshold shift is the vacuum step of a blank, which is the same stack with a layer of HfO₂, less this stack's. The learned potential is poor for open 4f shells, so it melted Y in place of Tb, and only the DFT relaxation tells the two apart. There Tb is trivalent, with its 4f electrons held in the core, so their levels are left out of the gap.", "check_against_measurements": "This method missed its check: for six elements, differences between mean shifts were 0.32 V off, where 0.25 was allowed and predicting no change gives 0.44. That supports a large change's direction, and not its size. The other quantities are unchecked. No measured shift was compared for Ca. No measured shift was compared for Tb.", "limits": "There is no silicon channel, gate metal or fixed charge, and the layer was put at the interface by hand. The potentials have no explicit long-range electrostatics. PET-MAD's energies favour large dipoles more than r²SCAN's do, so it probably exaggerates differences between layers. The slab's free faces can set its gap. The melt's height is fixed by an assumed volume for each oxide, which the added thickness mostly repeats.", "note": "This is one small glass. Its step scatters from glass to glass by 0.6 to 1.2 V, depending on the layer, so only the mean of many is a prediction. A state's shares are as our DFT code divides it among the atoms, and another division would give other shares.", "caution": "Some of these results are doubtful; see the notes after them.", "zero_of_the_shifts": "The blank only adds HfO₂ to HfO₂, which should shift nothing, yet its vacuum step lies 0.26 ± 0.05 V from that of the stack with no layer, for an unknown cause. So the zero of these shifts is unsure by about that much, and those from the blank were mostly more negative than the measured ones.", "threshold_shift_of_all_cells_V": {"mean": -0.544, "standard_error": 0.074, "cells": 127, "mean_from_the_stack_with_no_layer": -0.282}, "r2SCAN": {"vacuum_step_hafnia_less_silica_eV": -0.394, "slab_gap_eV": 4.451, "highest_filled_state_shares": {"Si": 0.0, "O": 0.95, "Hf": 0.05, "Tb": 0.0, "Ca": 0.0}, "lowest_empty_state_shares": {"Si": 0.13, "O": 0.66, "Hf": 0.02, "Tb": 0.13, "Ca": 0.05}, "threshold_shift_V": -1.748, "largest_force_left_eV_per_angstrom": 0.345, "dopants": {"Ca": {"effective_coordination_number": 3.85, "oxygen_bond_angstrom": 2.284, "share_of_its_oxygens_on_Si": 1.0, "share_of_its_oxygens_on_Hf": 0.0}, "Tb": {"effective_coordination_number": 5.21, "oxygen_bond_angstrom": 2.286, "share_of_its_oxygens_on_Si": 0.71, "share_of_its_oxygens_on_Hf": 0.38}}, "Si_O_Si_bridges": 38, "oxygens_on_one_Si": 20, "O_O_bonds": 0}, "structure_from_the_learned_potentials": {"cell_angstrom": [10.5, 10.5, 29.0], "elements": "Si Si O O O Si O Si Si O O Si O O Si O O O O O O Si O O Si Si Si Si O O O Si O O O O Si O Si O O O O O Si O O O Si O O Si O Si O O Si O O O Si O Si O O O O O Si O Si O Hf O Hf O O O O O O O O O Hf Hf Hf Hf O O O O O O O Hf Hf Hf O O O O O Hf Hf O O O O Hf O Hf O O O Hf O Hf Hf O Hf O O Hf O O O O Hf Hf Hf O Hf O O O O O Hf O Hf O O O O Tb O O Tb O Tb O O Tb O Tb O O Ca Tb O O Ca", "tags": "1101001110111000010010110100001001100010000000110111110001011111001110111111111111212121212221121122212222212222121221221212122121211121211112221111111111111111111", "positions_angstrom": [[0.854, 2.276, 16.47], [5.704, 7.518, 9.441], [6.332, 1.3, 5.136], [7.781, 4.679, 11.379], [5.314, 8.679, 8.344], [4.929, 1.329, 5.99], [6.09, 6.301, 12.69], [8.958, 4.204, 10.396], [8.561, 9.165, 13.01], [9.841, 3.925, 6.863], [7.014, 0.578, 10.264], [7.031, 5.261, 16.156], [1.66, 4.341, 12.405], [1.359, 10.039, 5.383], [8.41, 9.022, 7.33], [3.289, 8.158, 5.563], [5.456, 6.79, 6.359], [1.334, 1.265, 10.931], [3.045, 9.826, 7.576], [9.927, 9.384, 6.901], [4.549, 6.386, 9.944], [8.284, 3.799, 7.325], [5.381, 2.684, 10.332], [8.854, 10.368, 14.047], [10.483, 0.13, 6.028], [2.722, 7.526, 13.127], [7.74, 1.018, 5.91], [6.879, 6.454, 7.054], [4.402, 2.863, 6.07], [0.426, 1.409, 6.898], [6.912, 8.778, 13.225], [3.821, 6.833, 6.342], [3.861, 0.31, 5.3], [9.624, 0.734, 9.532], [1.944, 3.462, 16.043], [8.003, 7.577, 6.725], [0.567, 2.962, 7.289], [3.082, 6.84, 7.82], [1.277, 5.423, 11.28], [7.867, 2.301, 6.897], [8.279, 9.181, 8.922], [9.19, 0.723, 5.157], [6.716, 6.516, 8.673], [3.444, 5.372, 5.716], [4.472, 10.071, 8.349], [1.948, 3.514, 6.715], [1.827, 6.862, 11.905], [5.137, 0.868, 12.2], [2.856, 9.693, 5.946], [10.193, 5.335, 10.762], [8.804, 9.573, 11.462], [3.361, 5.752, 8.98], [6.151, 8.183, 10.823], [0.138, 1.885, 10.119], [8.104, 3.951, 8.917], [0.556, 2.949, 8.908], [3.469, 4.04, 6.665], [4.396, 0.131, 9.891], [7.447, 10.14, 6.692], [9.488, 7.942, 13.476], [5.544, 1.139, 10.612], [1.198, 0.916, 15.657], [4.91, 1.778, 13.573], [7.468, 2.698, 18.284], [3.98, 4.497, 8.17], [5.157, 0.792, 7.524], [2.158, 5.288, 9.901], [6.188, 6.616, 15.929], [5.818, 7.844, 12.411], [7.414, 4.981, 6.629], [8.431, 10.303, 10.078], [8.22, 5.016, 15.149], [7.555, 6.532, 19.711], [0.579, 4.8, 18.251], [7.521, 1.249, 19.679], [5.837, 5.339, 19.729], [9.236, 0.098, 19.864], [7.397, 10.493, 17.955], [2.387, 2.67, 20.197], [1.314, 2.139, 18.062], [0.556, 7.711, 18.268], [9.49, 2.629, 19.96], [2.352, 9.566, 23.855], [5.795, 7.859, 20.211], [2.35, 2.882, 22.33], [2.411, 3.923, 18.471], [5.849, 8.13, 22.335], [9.339, 9.067, 18.446], [4.1, 6.727, 21.849], [5.782, 2.612, 20.187], [9.351, 9.562, 23.86], [7.599, 9.249, 22.042], [2.349, 1.505, 23.802], [7.503, 7.972, 18.335], [3.315, 1.592, 13.942], [4.102, 0.216, 23.427], [2.238, 9.078, 18.53], [9.215, 3.858, 18.287], [2.35, 6.756, 23.805], [0.6, 9.249, 22.039], [0.603, 6.728, 21.848], [9.192, 9.148, 16.437], [0.6, 3.999, 22.037], [5.85, 2.882, 22.33], [7.601, 0.215, 23.428], [2.348, 4.314, 23.856], [7.598, 6.729, 21.849], [2.47, 8.927, 16.373], [4.099, 1.478, 21.846], [7.6, 5.465, 23.428], [0.602, 1.477, 21.844], [9.35, 2.881, 22.329], [9.335, 7.821, 20.196], [5.851, 4.31, 23.859], [5.795, 0.098, 19.937], [4.1, 5.466, 23.43], [7.601, 1.477, 21.845], [5.796, 9.175, 18.494], [0.601, 5.465, 23.427], [9.35, 6.752, 23.802], [0.601, 1.134, 19.734], [4.1, 4.0, 22.042], [2.352, 7.836, 20.188], [9.35, 8.131, 22.334], [0.573, 10.213, 18.237], [4.103, 9.252, 22.038], [9.35, 1.501, 23.798], [2.366, 5.323, 19.974], [2.351, 8.132, 22.332], [4.038, 1.279, 19.751], [0.601, 0.216, 23.426], [9.833, 2.768, 16.652], [4.07, 6.468, 19.754], [3.919, 5.272, 17.916], [5.85, 9.56, 23.864], [3.935, 10.447, 18.139], [9.351, 4.312, 23.857], [2.331, 0.065, 20.044], [5.742, 3.836, 18.325], [9.198, 5.326, 19.829], [0.521, 6.354, 19.733], [5.851, 1.5, 23.797], [7.601, 4.0, 22.04], [5.847, 6.751, 23.805], [1.985, 8.909, 13.543], [4.198, 7.17, 16.21], [4.218, 8.177, 12.637], [5.923, 4.061, 16.344], [2.85, 3.972, 14.117], [9.586, 2.829, 10.956], [5.679, 4.504, 11.41], [4.97, 3.388, 13.232], [3.061, 6.387, 14.273], [3.674, 0.249, 15.979], [5.406, 9.234, 16.337], [7.334, 10.212, 15.716], [5.674, 1.094, 14.819], [7.657, 5.238, 17.78], [8.422, 5.954, 13.266], [0.355, 9.401, 15.122], [4.109, 2.624, 18.167], [4.097, 7.867, 18.292], [2.72, 0.119, 12.036]]}, "structure_after_r2SCAN": {"cell_angstrom": [10.5, 10.5, 29.0], "elements": "Si Si O O O Si O Si Si O O Si O O Si O O O O O O Si O O Si Si Si Si O O O Si O O O O Si O Si O O O O O Si O O O Si O O Si O Si O O Si O O O Si O Si O O O O O Si O Si O Hf O Hf O O O O O O O O O Hf Hf Hf Hf O O O O O O O Hf Hf Hf O O O O O Hf Hf O O O O Hf O Hf O O O Hf O Hf Hf O Hf O O Hf O O O O Hf Hf Hf O Hf O O O O O Hf O Hf O O O O Tb O O Tb O Tb O O Tb O Tb O O Ca Tb O O Ca", "tags": "1101001110111000010010110100001001100010000000110111110001011111001110111111111111212121212221121122212222212222121221221212122121211121211112221111111111111111111", "positions_angstrom": [[0.103, 2.475, 16.077], [5.67, 7.5, 9.419], [6.332, 1.3, 5.136], [7.702, 4.712, 11.396], [5.314, 8.679, 8.344], [4.929, 1.329, 5.99], [5.872, 6.326, 12.634], [8.883, 4.255, 10.398], [8.16, 9.281, 12.924], [9.841, 3.925, 6.863], [6.846, 0.583, 10.158], [6.059, 5.6, 15.798], [1.566, 4.512, 12.327], [1.359, 10.039, 5.383], [8.41, 9.022, 7.33], [3.289, 8.158, 5.563], [5.456, 6.79, 6.359], [1.17, 1.214, 10.858], [3.045, 9.826, 7.576], [9.927, 9.384, 6.901], [4.515, 6.372, 9.914], [8.284, 3.799, 7.325], [5.26, 2.699, 10.215], [8.323, 10.51, 13.931], [10.483, 0.13, 6.028], [2.381, 7.693, 12.943], [7.74, 1.018, 5.91], [6.879, 6.454, 7.054], [4.402, 2.863, 6.07], [0.426, 1.409, 6.898], [6.511, 8.89, 13.151], [3.821, 6.833, 6.342], [3.861, 0.31, 5.3], [9.431, 0.856, 9.479], [1.209, 3.67, 15.723], [8.003, 7.577, 6.725], [0.567, 2.962, 7.289], [3.082, 6.84, 7.82], [1.138, 5.53, 11.178], [7.867, 2.301, 6.897], [8.279, 9.181, 8.922], [9.19, 0.723, 5.157], [6.716, 6.516, 8.673], [3.444, 5.372, 5.716], [4.472, 10.071, 8.349], [1.948, 3.514, 6.715], [1.52, 7.056, 11.698], [4.966, 0.944, 12.142], [2.856, 9.693, 5.946], [10.088, 5.401, 10.605], [8.588, 9.648, 11.419], [3.321, 5.744, 8.963], [6.044, 8.187, 10.801], [0.016, 1.927, 10.091], [8.104, 3.951, 8.917], [0.556, 2.949, 8.908], [3.469, 4.04, 6.665], [4.28, 0.132, 9.865], [7.447, 10.14, 6.692], [9.057, 8.052, 13.461], [5.403, 1.171, 10.564], [0.543, 1.106, 15.323], [4.615, 1.898, 13.464], [6.453, 2.95, 17.783], [3.98, 4.497, 8.17], [5.157, 0.792, 7.524], [2.084, 5.339, 9.843], [5.577, 7.087, 15.418], [5.526, 7.848, 12.337], [7.414, 4.981, 6.629], [8.291, 10.367, 10.019], [7.427, 5.054, 15.172], [6.556, 6.75, 19.369], [-0.39, 5.022, 17.823], [6.622, 1.538, 19.261], [4.829, 5.574, 19.464], [8.305, 0.347, 19.589], [6.566, 10.661, 17.655], [1.413, 2.923, 19.838], [0.455, 2.337, 17.691], [-0.357, 7.93, 17.976], [8.514, 2.863, 19.366], [1.366, 9.81, 23.496], [4.842, 8.12, 19.887], [1.364, 3.125, 21.971], [1.438, 4.163, 18.108], [4.863, 8.374, 21.976], [8.382, 9.291, 18.192], [3.114, 6.971, 21.49], [4.838, 2.91, 19.79], [8.365, 9.806, 23.501], [6.613, 9.493, 21.684], [1.363, 1.749, 23.443], [6.516, 8.18, 17.99], [2.988, 1.761, 13.712], [3.116, 0.46, 23.068], [1.308, 9.31, 18.243], [8.219, 4.11, 17.672], [1.364, 7.0, 23.446], [-0.386, 9.493, 21.681], [-0.383, 6.972, 21.49], [8.395, 9.134, 16.204], [-0.386, 4.243, 21.678], [4.864, 3.126, 21.971], [6.615, 0.459, 23.069], [1.362, 4.558, 23.497], [6.612, 6.973, 21.49], [1.615, 9.055, 16.155], [3.113, 1.722, 21.487], [6.614, 5.709, 23.07], [-0.384, 1.721, 21.485], [8.364, 3.125, 21.97], [8.347, 8.015, 19.85], [4.865, 4.554, 23.5], [4.875, 0.414, 19.594], [3.114, 5.709, 23.072], [6.615, 1.721, 21.486], [4.852, 9.441, 18.235], [-0.385, 5.709, 23.069], [8.365, 6.996, 23.444], [-0.356, 1.391, 19.351], [3.114, 4.244, 21.683], [1.396, 8.072, 19.872], [8.364, 8.375, 21.975], [-0.387, 10.436, 17.873], [3.117, 9.496, 21.68], [8.364, 1.745, 23.439], [1.353, 5.557, 19.622], [1.365, 8.376, 21.974], [3.082, 1.556, 19.383], [-0.385, 0.46, 23.067], [9.064, 2.953, 16.187], [3.061, 6.704, 19.453], [2.97, 5.543, 17.629], [4.864, 9.803, 23.505], [3.025, 10.699, 17.821], [8.365, 4.556, 23.498], [1.379, 0.325, 19.691], [4.772, 4.134, 18.012], [8.187, 5.534, 19.31], [-0.485, 6.535, 19.366], [4.865, 1.744, 23.438], [6.615, 4.244, 21.681], [4.861, 6.995, 23.446], [1.763, 9.106, 13.425], [3.474, 7.315, 16.006], [3.926, 8.194, 12.431], [4.672, 4.663, 15.827], [2.699, 4.175, 14.149], [9.536, 2.899, 10.971], [5.566, 4.519, 11.309], [4.775, 3.474, 13.084], [2.594, 6.549, 14.086], [2.864, 0.353, 15.624], [4.484, 9.368, 16.096], [6.548, 10.001, 15.408], [5.24, 1.23, 14.771], [6.456, 5.486, 17.46], [8.137, 5.96, 13.348], [-0.326, 9.514, 15.055], [3.167, 2.904, 17.803], [3.17, 8.13, 18.046], [2.598, 0.158, 11.908]]}, "notes_on_the_results": {"known_limit": "Where our DFT code holds a lanthanide's 4f shell in the core, it uses pslibrary's PAW files with an added f projector. That projector was set by agreement with VASP, so a repeat in VASP isn't wholly independent. "}, "run_times": ["melt and quench of 2 cells with the learned potential PET-MAD, 64 runs (163 atoms): 2,043 to 5,479 s each on 4 vCPUs (AMD EPYC, Intel Xeon).", "r²SCAN relaxation in our DFT code, 127 runs (163 atoms): 131 to 1,026 s each on 16 vCPUs (AMD EPYC, Intel Xeon).", "HSE06 single point in our DFT code, 4 runs (163 atoms): 568 to 912 s each on 16 vCPUs (AMD EPYC, Intel Xeon)."]}